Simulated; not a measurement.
{"formula": "HfZr2C2", "space_group": "C2/c", "property": "orbital make-up of the electronic states", "method": {"name": "r²SCAN, with Löwdin's projections of the states", "program": "our DFT code", "known_error": "In our tests on 61 crystals, our DFT code and VASP agreed within 0.05 eV on a centre and 1 point on a share nine times in ten, but another choice of orbitals often changes a share by 10 to 60% of itself, and typically moves a centre by 0.1 eV, or by 0.3 for an early metal's d and 0.7 for a metal's p."}, "notes": ["Our DFT code projects the states on free atoms' orbitals, made orthogonal by Löwdin's method, and our own script averages over energy, so counts and shares are approximate.", "A shell's centre is the mean energy of the middle 80% of its filled states, over all its element's atoms, and its marks are the means around their 10% and 90% points. Its count includes its share of the bonds, so a formally empty shell has one too.", "Energies are from the Fermi level, and states are counted down to −17 eV. A shell may have gaps between its marks, so its centre is a mean and needn't be a level. Weight in a distant band can pull a mark far out, and the centre too.", "Densities of states are of both spins, and are converged to about 5%, except beside narrow peaks and in dips. Those at the Fermi level are averaged over about 0.1 eV, so beside a steep edge they take in its tail.", "The rest of the states lies in shells that aren't named, such as most elements' outer s, or in no orbital, as between the atoms. Most metals' empty p shells aren't projected on, so their neighbours' counts and shares take in part of that weight.", "These states are calculated without spin–orbit coupling, which would split Hf 5d."], "values": {"filled_shells": {"Hf 5d": {"electrons_per_atom": 2.8, "centre_eV": null, "lower_mark_eV": null, "upper_mark_eV": -0.5}, "Zr 4d": {"electrons_per_atom": 2.8, "centre_eV": -2.44, "lower_mark_eV": null, "upper_mark_eV": -0.4}, "C 2p": {"electrons_per_atom": 3.3, "centre_eV": -3.06, "lower_mark_eV": -4.7, "upper_mark_eV": -1.8}}, "states_at_the_fermi_level_per_eV_per_atom": 0.45, "mean_states_per_eV_per_atom_in_ranges_from_the_fermi_level": {"−1.5 to 0 eV": 0.5, "−0.3 to 0 eV": 0.46, "0 to 0.3 eV": 0.39, "0 to 1.5 eV": 0.44}, "shares_at_the_fermi_level_percent": {"Zr 4d": 65, "Hf 5d": 22, "C 2p": 8, "the rest": 5}, "states_at_the_fermi_level_per_eV_per_atom_of_its_element": {"Hf 5d": 0.51, "Zr 4d": 0.74, "C 2p": 0.086}}, "structure": {"cell": {"a": 5.723, "b": 9.979, "c": 5.721, "beta": 108.71}, "sites": [["Hf", "4e", 0, 0.0691, 0.25], ["Zr", "4e", 0, 0.4277, 0.25], ["Zr", "4e", 0, 0.749, 0.25], ["C", "8f", 0.2466, 0.0816, 0.0006]], "relaxed_in": "r²SCAN", "starting_structure": "a calculated one from the Alexandria database"}, "ground_state": {"method": "r²SCAN", "program": "our DFT code", "energy_above_hull_meV_per_atom": 54, "magnetic_order": "none"}, "notes_on_the_results": {"notes": ["Part of Hf 5d lies far down, among the s bands, which pull its lower mark down to −8.5 eV, and can pull its centre too, which comes out at −2.84 eV, so neither is given as a value.", "Part of Zr 4d lies far down, among the s bands, which pull its lower mark down to −7.4 eV, so that isn't given as a value.", "Within 1.5 eV of the Fermi level the density of states, per eV and atom and averaged over about 0.1 eV, is highest (0.65) at +1.05 eV. Within 1.5 eV of the Fermi level it is lowest (0.34) at +0.65 eV."]}, "run_times": {"this_property": ["Our DFT code, r²SCAN single point with density of states (10 atoms, 448 k-points, 2,352-point k-mesh for the density of states): 40 s on 16 vCPUs (AMD EPYC)."]}}